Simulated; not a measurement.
{"formula": "RbLiTcBr6", "space_group": "P-31c", "property": "relaxed structure and formation energy", "method": {"name": "r²SCAN+rVV10", "program": "dft"}, "notes": ["A learned potential took the relaxation's first steps, and DFT finished it. No distortion of lower symmetry was looked for, except any that an order of spins or orbitals brings, so the crystal may be unstable against one.", "The hull is built from a list of measured and predicted phases of these elements, in the same method. Most of those were relaxed by a learned potential and then loosely by DFT, which in a few left the potential's cell as it was.", "In our tests the cohesive energies of 22 transition metals missed by 0.4 eV per atom on average, and a compound carries its elements' errors in proportion.", "The density takes Tc's mass number as 98.", "The formation energy is relative to bcc Rb, bcc Li, hcp Tc and solid Br₂.", "Our list of phases has no other structure of this formula, so none was compared.", "Technetium has no stable isotope, so this crystal is radioactive.", "Its gap is called direct or indirect in the zone of the magnetic cell, which is twice as large as the crystal's primitive cell and folds its bands.", "Without a U, the gap in r²SCAN+rVV10 of a compound with moments on an open d shell can be several times too narrow.", "r²SCAN+rVV10 can choose the wrong magnetic order, or give one to a crystal that really has none."], "structure": {"cell": {"a": 6.733, "c": 15.089}, "sites": [["Rb", "2b", 0, 0, 0], ["Li", "2c", "1/3", "2/3", 0.25], ["Tc", "2d", "2/3", "1/3", 0.25], ["Br", "12i", 0.0184, 0.3729, 0.6531]], "relaxed_in": "r²SCAN+rVV10", "before_relaxation": {"source": "a calculated one from the Alexandria database", "space_group": "P-31c", "cell": {"a": 6.915, "c": 15.391}, "sites": [["Rb", "2b", 0, 0, 0], ["Li", "2c", "1/3", "2/3", 0.25], ["Tc", "2d", "2/3", "1/3", 0.25], ["Br", "12i", 0.0222, 0.3805, 0.6544]]}}, "values": {"formation_energy_eV_per_atom": -1.146, "energy_above_hull_meV_per_atom": 70, "cohesive_energy_eV_per_atom": 3.15, "band_gap_eV": 1.92, "gap_is_direct": true, "least_direct_gap_eV": 1.92, "density_g_per_cm3": 3.75, "volume_Å3_per_atom": 32.91, "magnetic_order": "antiferromagnetic", "kind_of_order_is_decided_in_this_method": true, "net_moment_μB_per_formula_unit": 0.0, "dimensions_of_bonding": 3, "is_polar": false, "nearest_neighbours_Å": {"Tc–Br": 2.52, "Li–Br": 2.68, "Rb–Br": 3.37}, "neighbours": {"Rb": "6 Br at 3.37 Å [RbBr₆ octahedron, angles 78 to 102°]", "Li": "6 Br at 2.68 Å [LiBr₆ octahedron, angles 80 to 94°]", "Tc": "6 Br at 2.52 Å [TcBr₆ octahedron, angles 86 to 94°]", "Br": "1 Tc at 2.52 Å, 1 Li at 2.68 Å and 1 Rb at 3.37 Å"}, "shortest_distances_of_other_pairs_Å": {"Li–Tc": 3.89}, "lowest_mixture_of_other_formulas": [{"formula": "Li2TcBr6", "space_group": "R-3", "share_of_atoms": 0.5, "formation_energy_eV_per_atom": -1.119, "structure_is_from": "our own calculations"}, {"formula": "Rb2TcBr6", "space_group": "Fm-3m", "share_of_atoms": 0.5, "formation_energy_eV_per_atom": -1.314, "structure_is_by_analogy": true}], "energy_above_that_mixture_meV_per_atom": 70}, "notes_on_the_results": {"notes": ["Through its 6 Br, Li shares edges with 3 Tc. Through its 6 Br, Tc shares edges with 3 Li. That count leaves out Rb."], "on_the_method": {"known_error": "On compounds with a large volume per atom in our tests, it missed measured formation enthalpies by 0.06 eV per atom and volumes by 1.7% on average. Its competing phases and elements may have used any of our builds. Put on one zero, their energies agreed within 0.13 meV per atom in nine of ten, but about one magnetic run in fifty ended in another state."}}, "run_times": {"relaxation_and_ground_state": ["The learned potential PET-MAD, first guess at the structure, which DFT may not use (18 atoms): 18 s on 4 vCPUs (AMD EPYC).", "r²SCAN+rVV10 single point, 10 runs (spin-polarised): from 5 s (18 atoms, 32 k-points, light settings) to 80 s (36 atoms, 54 k-points) on 16 vCPUs, summing to 3.3 min.", "r²SCAN+rVV10 single point (18 atoms, 32 k-points, light settings): 13 s on 4 vCPUs (Intel Xeon).", "r²SCAN+rVV10 relaxation (18 atoms, 32 k-points, spin-polarised, 6 steps): 13 s on 16 vCPUs (Intel Xeon).", "r²SCAN+rVV10 single point with band energies, 2 runs (36 atoms, 54 k-points, spin-polarised): 36 s (bands at 13 k-points) and 2.3 min (bands at 62 k-points) on 16 vCPUs.", "Together these used 1.8 vCPU-hours."]}}